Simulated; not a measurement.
{"formula": "AmBrCl2", "space_group": "Pm", "property": "effective masses", "method": {"name": "r²SCAN+rVV10 without spin–orbit coupling or phonons, as the bare bands' conductivity masses, averaged over each edge's carriers at 300 K", "program": "The DFT code and BoltzTraP2 26.3.1"}, "notes": ["A carrier's mass is the harmonic mean over directions.", "The distance to the next band is the least at one k-point, among the states within 0.1 eV of the edge.", "A density-of-states mass is that of one band with both spins which would hold as many carriers.", "The moments are held in their order, which a real crystal may have lost at 300 K. Another order, even of nearly the same energy, can halve or double a heavy mass.", "In reality an actinide's 5f bands are much changed by spin–orbit coupling and by correlation, which are left out, so the figures for any edge that is made of them are only a rough guide.", "Coordinates of k are in the reciprocal axes of the conventional cell.", "The remaining notes are on the crystal's structure and ground state.", "Nearly all the compounds of Am from which the hull is built are copies of like elements' compounds, so a missing competing phase is likelier than usual.", "A partly filled 5f shell has several states in r²SCAN, and a calculation can end in one that is up to 0.1 eV per atom above the lowest, with another gap and another ranking of the magnetic orders. In our tests against measurement, r²SCAN bound trivalent americium too weakly, by about 0.8 eV for each Am atom, and tetravalent by 0.4. So it can make americium divalent where it really isn't.", "The ground state's moments on americium are the spins alone, without the orbital moments that spin–orbit coupling brings. In trivalent americium, the usual kind, the orbital moment cancels the spin, so americium may really have no moment.", "r²SCAN puts the filled 5f levels of americium too high and the empty ones too low, so the real gap may be much wider than r²SCAN's, as it was by 1.5 to 2 eV in our tests of three dioxides.", "The ground state's two gaps alone don't show whether spin–orbit coupling has inverted the bands.", "With spin–orbit coupling a gap in r²SCAN+rVV10 is usually too narrow, unless the bands are inverted, so it needn't be nearer the real one than the gap without.", "r²SCAN+rVV10 can choose the wrong magnetic order, or give one to a crystal that really has none."], "caution": "Some of these results are doubtful; see the notes after them.", "structure": {"cell": {"a": 7.398, "b": 4.277, "c": 7.526, "beta": 118.87}, "sites": [["Am", "1a", 0, 0, 0], ["Am", "1b", 0.3291, 0.5, 0.6668], ["Br", "1a", 0.0181, 0, 0.4132], ["Br", "1a", 0.5791, 0, 0.6109], ["Cl", "1a", 0.358, 0, 0.9397], ["Cl", "1b", 0.2637, 0.5, 0.2447], ["Cl", "1b", 0.7357, 0.5, 0.0118], ["Cl", "1b", 0.9773, 0.5, 0.7418]], "relaxed_in": "r²SCAN+rVV10", "starting_structure": "a guess, made by putting other elements into another crystal's structure, with its cell estimated from like compounds, by learned potentials and a fit to DFT's volumes"}, "values": {"electron_mass_mₑ": 24, "electron_masses_by_direction_mₑ": {"along b": 14, "at 10° from [101]": 32, "at 9° from [10−1]": 45}, "electron_density_of_states_mass_mₑ": 16, "effective_density_of_conduction_states_at_300_K_per_cm3": 1.6e+21, "conduction_bottom_at": "near k = (0, 0.27, 0.48)", "distance_to_the_next_conduction_band_of_its_spin_eV": 0.0, "distance_to_the_conduction_bottom_of_the_other_spin_eV": 2.67, "hole_mass_mₑ": 7.3, "hole_masses_by_direction_mₑ": {"along b": 4.5, "at 10° from the normal to the ab plane": 7.0, "at 10° from a": 22}, "hole_density_of_states_mass_mₑ": 5.5, "effective_density_of_valence_states_at_300_K_per_cm3": 3.2e+20, "valence_top_at": "zone-boundary point k = (0, 0, 0.5)", "distance_to_the_next_valence_band_of_its_spin_eV": 0.02, "distance_to_the_valence_top_of_the_other_spin_eV": 0.63}, "ground_state": {"method": "r²SCAN+rVV10", "program": "dft", "energy_above_hull_meV_per_atom": 5, "magnetic_order": "ferromagnetic"}, "notes_on_the_results": {"notes": ["Spin–orbit coupling, which is left out, takes much of r²SCAN+rVV10's gap, so the real masses may be far from these, and even several times lighter.", "HSE06 puts the conduction bottom near k = (0, 0.39, 0.5), so the electrons' masses may differ from these.", "HSE06 puts the valence top near k = (0, 0.39, 0.5), so the holes' masses may differ from these.", "The gap of these bands, 0.42 eV, is well under HSE06's, 2.48, so their edges may be other states than the real ones, or have other shapes."], "on_the_method": {"known_error": "We have no test on magnets or on bands as narrow as its electrons' and holes', whose masses depend strongly on the functional, and whose real carriers often hop as small polarons."}}, "run_times": {"this_property": ["r²SCAN+rVV10 single point with band energies, 5 runs (8 atoms, 240 k-points, spin-polarised): from 73 s (bands at 1 k-point) to 2.6 min (bands at 320 k-points) on 16 vCPUs (Intel Xeon), summing to 10 min.", "BoltzTraP2, band interpolation and Boltzmann transport (8 atoms, 8 bands, 333 irreducible k-points): 7 s on 4 vCPUs (AMD EPYC).", "Together these used 2.7 vCPU-hours."]}}